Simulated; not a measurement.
{"material": "amorphous Sb₄₀Ge₂₅Te₃₅", "nominal_atomic_percent": {"Ge": 25.0, "Sb": 40.0, "Te": 35.0}, "how_its_cells_were_made": "A learned potential (a NEP) cooled 6 melts of about 100 atoms (starting temperature 1200 K) at 0.7 K/ps, under 0.3 GPa, and another, PET-MAD, annealed them. VASP, in r²SCAN+rVV10 without spin, then relaxed each glass's atoms and volume at 0 K. The melts were cooled under a load, which was chosen to bring six trial glasses near their measured densities. So fast a quench leaves more disorder than a real glass has, and the composition may really crystallise or unmix.", "cells": 6, "density": {"method": "The volume that VASP's r²SCAN+rVV10 gave after the learned potential's quench.", "known_error": "It was about 4% under the measured density in 32 chalcogenide glasses and films.", "g_per_cm3": 5.81}, "thermal_conductivity": {"method": "Calculated by the harmonic theory of Allen and Feldman, in r²SCAN+rVV10 without spin, by our plane-wave PAW DFT code. That relaxed each cell's atoms again at its volume, to 0.003 eV/Å, and found its force constants by perturbation theory, at 300 eV and Γ. They were interpolated to 4×4×4 wavevectors. The long-ranged forces of the Born charges are left out in every cell, where the filled and empty levels at that k-point, which may be a defect's, lie within 0.5 eV, and the levels there are smeared by 0.05 eV. A mode's diffusivity sums its couplings to the others by the heat flux, and we gave that sum's delta function a Gaussian's standard deviation of 0.3 to 0.31 meV, which is four spacings of the lower half of the modes. The modes have Bose–Einstein statistics, and the structure is frozen at every temperature. Anharmonicity, the long free paths of sound waves, any electrons' heat and a film's interfaces are left out.", "known_error": "It usually reads low, and it failed its check on changes. For about 35 chalcogenide glasses and films at room temperature, it gave a median of about 0.75 of the measured value, and 0.6 to 1.15 for eight in ten. Most bulk selenides read about 0.7, as did Ge₂Sb₂Te₅, the best-measured film, while one laboratory's films and two Te-rich glasses mostly read high. It followed the changes among bulk Ge–Ga–Se glasses, but among like tellurides it did worse than assuming none. Other temperatures are unchecked, and many such glasses soften or crystallise below 600 K.", "numerical_tests": "In tests on about ten chalcogenide cells, another k-point moved the value at 300 K by up to 4%, and the recommended 500 eV by about 1% at most. Leaving out the Born charges' forces lowered it by 2 to 6%. VASP's force constants, with our own sum, gave 7% more in one cell. Twice the atoms moved GeSe₂'s by −1 ± 3%.", "cautions": ["Some of these results are doubtful; see the notes after them."], "at_300_k_w_per_m_k": 0.154, "its_standard_error_over_the_cells": 0.003, "by_cell_at_300_k_w_per_m_k": {"1": 0.166, "2": 0.153, "3": 0.163, "4": 0.152, "5": 0.146, "6": 0.146}, "thermal_diffusivity_at_300_k_mm2_per_s": 0.122, "by_temperature_w_per_m_k": {"100 K": 0.145, "150 K": 0.151, "200 K": 0.153, "250 K": 0.154, "300 K": 0.154, "400 K": 0.155, "500 K": 0.155, "600 K": 0.155}, "notes_on_the_results": {"cautions": ["In cell 1, some interpolated modes away from Γ are imaginary, and are left out."]}}, "minimum_thermal_conductivity": {"method": "Cahill and Pohl's formula, for comparison, with the speeds of sound from Voigt's averages of VASP's r²SCAN+rVV10 elastic constants. For those a learned potential proposed how the ions follow a strain.", "known_error": "It reads high. For about 35 chalcogenides, the value at 300 K was a median 1.3 times the measured one, and 1.1 to 2.1 for eight in ten. Such cells' Young's moduli average about 14% under the measured ones, so the speeds are probably a little low.", "longitudinal_and_transverse_speeds_km_per_s": [2.52, 1.4], "at_300_k_w_per_m_k": 0.29, "at_high_temperature_w_per_m_k": 0.29}, "thermodynamics": {"method": "Our harmonic sums over the same r²SCAN+rVV10 modes of our DFT code, at constant volume.", "known_error": "They weren't checked against measurements. They leave out anharmonicity, expansion, the glass transition and the configurational entropy.", "heat_capacity_j_per_g_k": {"100 K": 0.178, "150 K": 0.2, "200 K": 0.21, "250 K": 0.215, "300 K": 0.217, "400 K": 0.22, "500 K": 0.221, "600 K": 0.222}, "vibrational_entropy_at_300_k_j_per_k_and_mole_of_atoms": 46.6, "zero_point_energy_mev_per_atom": 20.1}, "vibrations": {"method": "Our sums over the same harmonic r²SCAN+rVV10 modes and Allen–Feldman diffusivities of our DFT code, with the cells pooled. A participation ratio is 1 where all atoms share a mode's energy equally.", "known_error": "They weren't checked against measurements. In four cells of various glasses, VASP's wavenumbers agreed within about 5 cm⁻¹ (root mean square). So small a cell describes the lowest band poorly, and overstates a localised mode's participation ratio.", "columns": ["per cent of the modes", "their mean diffusivity in mm²/s", "per cent of the conductivity at 300 K", "their mean participation ratio at Γ"], "by_wavenumber_per_cm": {"0 to 20": [2.4, 0.551, 10.9, 0.36], "20 to 40": [10.4, 0.304, 26.5, 0.47], "40 to 60": [15.6, 0.209, 27.4, 0.5], "60 to 80": [15.0, 0.147, 18.4, 0.47], "80 to 100": [9.1, 0.088, 6.6, 0.32], "100 to 120": [5.9, 0.045, 2.2, 0.2], "120 to 140": [8.0, 0.04, 2.6, 0.21], "140 to 160": [11.0, 0.036, 3.2, 0.21], "160 to 180": [7.8, 0.022, 1.4, 0.15], "180 to 200": [4.5, 0.007, 0.3, 0.06], "200 to 220": [6.2, 0.01, 0.5, 0.07], "220 to 240": [2.1, 0.004, 0.1, 0.04], "240 to 260": [1.3, 0.001, 0.0, 0.04], "260 to 280": [0.6, 0.0, 0.0, 0.03], "280 to 300": [0.1, 0.0, 0.0, 0.03]}}, "run_times": ["r²SCAN+rVV10 relaxation, perturbation theory and Allen–Feldman sums in our DFT code, 6 runs (100 atoms): 964 to 3,006 s each on 16 vCPUs (AMD EPYC)."]}